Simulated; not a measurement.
{"material": "amorphous Al₀.₆Hf₀.₄O₁.₀₃N₀.₄₄ on GaN", "family": "amorphous insulators on GaN and silicon carbide", "design": {"channel": "GaN", "host": "Al", "guest": "Hf", "share": 0.4, "nitrogen": 0.3}, "what": "band alignment of amorphous Al₀.₆Hf₀.₄O₁.₀₃N₀.₄₄ on GaN(0001)", "method": "The line-up is the mean of 10 stacks in r²SCAN, and the insulator's edges are the median of 6 vibrating cells in dielectric-dependent PBE0. All were quenched with the learned potential PET-MAD. The channel's edges are HSE06's, with spin–orbit coupling. The code is our DFT code, but for the channel's lattice and spin–orbit shift and the permittivity, which are VASP's. The interfaces are abrupt, with no interlayer. A stack has a gap if r²SCAN gives it over 0.3 eV at its one k-point. The others are averaged in, and the barriers are unsound if they are the majority. The optical permittivity is from r²SCAN in VASP.", "check_against_measurements": {"summary": "Barriers for holes were compared with 18 photoemission values from three groups, mostly of simple oxides on GaN. A change of insulator within one group's values was 0.63 eV off, against 1.03 eV for predicting no change, but among the metal oxides alone it was hardly better than predicting no change. Barriers for electrons failed the same check (1.6 eV off, no better than no change), and oxynitrides, the interface's own dipole and the other properties are unchecked.", "properties": {"barrier for holes": {"bar": "missed, with an error in a change of 0.63 eV, where 0.5 was allowed and predicting no change gives 1.03", "least_change_taken_as_resolved": "0.65 eV"}}, "failed": {"barrier for electrons": "an error in a change of 1.63 eV, against a bar of 0.50 and 1.60 for predicting no change"}}, "known_limit": "Against 12 measured cases on GaN and SiC, ten of this method's conduction edges were within about 0.8 eV, as often high as low. MgO's was about 3 eV too low, and that of an oxide of Al and Ti 1.5 eV too high. So a change in the barrier for electrons between insulators was no better than predicting none.", "caveats": ["By our own rule, a cell is partly crystallised if its cations' strongest Bragg peak is over half a perfect crystal's. Glassy ones have 0.15 to 0.4 of it, and some lie between.", "The hybrid's gaps of these glasses can miss those of real films by about 2 eV either way. Silica's is 9.9 eV against a measured 8.9 (Afanas'ev and Stesmans, 2000), and MgO's barriers on GaN are 2.3 eV for holes and 0.1 for electrons, against a measured 1.2 and 2.8 (Supardan and colleagues, 2019)."], "against_photoemission": "This very pair wasn't compared. In the check's Al₂O₃ on GaN, the insulator's conduction edge over the channel's valence edge is 0.13 eV above the median of 3 series of measurements (whose values span 0.8 eV), and the barrier for holes is within 0.1 eV of the median of 2 series of measurements (whose values span 0.8 eV). In the check's Al₀.₆₄Ti₀.₃₆O₁.₆₈ on GaN, the insulator's conduction edge over the channel's valence edge is 1.55 eV above one group's measured value, and the barrier for holes is 0.66 eV above one group's measured value. Nitrogen moves the valence edge, and this design may miss by another amount.", "percent_of_stacks_with_a_gap": 100.0, "channel_gap_ev": 3.154, "values": {"electron_barrier_ev": 1.719, "hole_barrier_ev": 0.151, "insulator_gap_ev": 5.024, "density_g_cm3": 6.053, "optical_permittivity": 3.97}, "standard_errors_of_sampling": {"electron_barrier_ev": 0.086, "hole_barrier_ev": 0.09, "insulator_gap_ev": 0.049, "density_g_cm3": 0.068, "optical_permittivity": 0.041}, "partly_crystallised_but_counted_with_the_rest": {"stacks": "0 of 10", "cells_of_the_glass": "0 of 6"}, "definitions": "The barrier for holes is the channel's valence edge less the insulator's, and that for electrons is the insulator's conduction edge less the channel's. By our own rule, the glass's valence edge passes over one filled level for every 20 anions, which in oxides usually puts it 0.2 to 0.7 eV under the highest, and with nitrogen can put it further. Its conduction edge passes over up to as many empty levels that are spread over fewer than ten atoms.", "run_times": ["r²SCAN and HSE06 on the channel's crystal in our DFT code (4 atoms): 11 s on 16 vCPUs (Intel Xeon).", "melt, quench and vibrations of the glass with PET-MAD, 6 runs (119 atoms): 1,977 to 2,906 s each on 4 vCPUs (AMD EPYC).", "r²SCAN relaxation of the glass in our DFT code, 6 runs (119 atoms): 274 to 944 s each on 16 vCPUs (Intel Xeon).", "levels of the glass in our DFT code, once with HSE06 and twice with dielectric-dependent PBE0, 6 runs (119 atoms): 588 to 888 s each on 16 vCPUs (Intel Xeon).", "melt and quench of the insulator on the channel with PET-MAD, 10 runs (300 atoms): 1,550 to 3,020 s each on 16 vCPUs (AMD EPYC).", "r²SCAN relaxation of the stack in our DFT code, 10 runs (390 atoms): 512 to 1,685 s each on 16 vCPUs (Intel Xeon)."]}